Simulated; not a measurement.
{"reaction": "ReCl → Re + Cl", "what": "Loss of Cl from rhenium monochloride as a radical, in the gas", "about": "Each species is calculated as one uncharged molecule in vacuum, in its lowest form found, whatever its form in a real solid, liquid or vapour. Molecules are chosen to fill series, and some have never been made.", "series": ["Loss of Cl from MCl as a radical, in the gas", "Loss of X from ReX as a radical, in the gas", "Loss of Cl from ReClₙ as a radical, in the gas"], "method": {"program": "The DFT code, in Gaussian basis sets, with all electrons and scalar relativity (X2C).", "structures": "Shapes, conformers and spins were searched with the learned potential OrbMol-v2. The lowest few of each spin were then relaxed in PBE0-D3(BJ), which also gave the harmonic vibrations. That used x2c-TZVPPall on C and H, and the energies' basis on other atoms.", "energies": "Single points on those structures, each with a search for lower electronic states, in x2c-TZVPPall (quadruple zeta from K on) with added diffuse functions, and with no counterpoise correction. Open shells are unrestricted, and so is a singlet where that lowers it. Each species has the spin that is lowest in ωB97M-V, which is the main method. ωB97M(2) is a double hybrid. Its second-order term can fail badly for a partly filled d shell, above all in the first row.", "CCSD(T)": "On restricted Hartree–Fock orbitals, in x2c-TZVPPall, plus MP2's change on going to x2c-QZVPPall with added diffuse functions. Hf to Hg instead have cc-pwCVTZ-PP and cc-pwCVQZ-PP, with core potentials. The valence is correlated, with any shells just under it, and the rest is frozen. It isn't extrapolated to a complete basis.", "thermal_terms": "An ideal gas at 1 bar, of rigid rotors with PBE0-D3(BJ)'s unscaled harmonic vibrations. The entropy of modes under about 100 cm⁻¹ is damped by Grimme's formula. Only one conformer counts, so entropies and free energies of floppy molecules are rough. All the methods share these terms, and the spin–orbit shift.", "charges_and_bond_orders": "Intrinsic charges and spin populations come from the DFT code's own form of intrinsic atomic orbitals, and bond orders are Wiberg–Mayer indices in similar orbitals.", "spin_orbit_coupling": "Its shift is that of self-consistent two-component PBE0, in a triple-zeta basis with spin–orbit core potentials on heavy atoms. A light degenerate radical has its first-order lowering instead, and a free F, Cl or Br atom has its hydride's shift plus that lowering (an atom's from the DFT code's built-in PBE atom)."}, "check_against_measurements": "On 30 measured transition metals' bond enthalpies (nearly all to F, Cl or methyl, and none of them to Zr or Hf), ωB97M-V is off by a mean of 18 kJ/mol (4.8%), and passes the marks that were set beforehand. Its changes between like molecules are 23% off, and 47 of the 49 clear ones have the right sign. The other methods' mean errors are PBE0-D3(BJ) 3.7%, r²SCAN-D4 6.2%, ωB97M(2) 5.3%, CCSD(T) 3.8% on 25. CCSD(T)'s leaves out 1 case with a free Cu atom or opposed spins, withheld by a rule made after this check showed that such values can be far off.", "check_of_the_search": "Of 139 random reactions that were searched again, with 2.5 times the effort and other random starts, 0 of 263 species and 2 of 32 saddles came out over 4 kJ/mol lower. The largest fall in a barrier was 41 kJ/mol (13%). The reaction enthalpies moved by a mean of 0.1 kJ/mol (0.04%). That leaves out 1 whose repeat hadn't ended.", "doubts": ["Some of these results are doubtful; see the notes after them."], "products_less_reactants": {"enthalpy_at_298_K_kJ_per_mol": {"ωB97M-V": 302.7, "PBE0-D3(BJ)": 315.4, "r²SCAN-D4": 329.0, "ωB97M(2)": 305.8, "CCSD(T)": 284.9}, "agreement": "The 5 values agree on its sign. They span 44 kJ/mol, or 15% of ωB97M-V's.", "its_parts_kJ_per_mol": {"ωB97M-V electronic energy": 300.9, "spin–orbit shift": 1.3, "PBE0-D3(BJ) zero-point energy": -2.5, "heating to 298 K": 3.0}, "PBE0-D3(BJ)_entropy_at_298_K_J_per_mol_K": 90, "ωB97M-V_Gibbs_energy_at_1_bar_kJ_per_mol": {"298 K": 276, "500 K": 257, "700 K": 238}, "D3(BJ)_dispersion's_part_of_PBE0's_value_kJ_per_mol": 3.5}, "the_broken_bond_in_PBE0-D3(BJ)": {"ligand": "Cl", "distances_Å": {"Re–Cl": 2.178}, "bond_order": 1.15, "relaxed_force_constant_N_per_m": 315, "ligand's_intrinsic_charge_e": -0.28, "ligand's_Bader_charge_e": -0.47, "electronic_energy_to_part_the_unrelaxed_fragments_kJ_per_mol": 311, "their_relaxation_afterwards_kJ_per_mol": {"the rest": 0, "the ligand": 0}}, "ceilings_on_the_rate": {"method": "A rough ceiling, as no path was searched: the equilibrium constant, times the rate at which the two products would rejoin if every collision of hard spheres 5 Å across did so, and at most kT/h. A barrier to rejoining, a change of spin or the need to line up makes the real rate lower, perhaps by powers of ten. It's the forward rate alone, in the high-pressure limit, so a small molecule at a reactor's pressure can be far slower, and a surface far faster. The rates aren't checked against measurements, and an error of 10 kJ/mol changes one 8-fold at 300 °C. The methods share their entropies, whose error can be tenfold too, and isn't in the spread.", "200 °C": {"log10_of_the_rate_per_s": {"ωB97M-V": -18.8, "PBE0-D3(BJ)": -20.2, "r²SCAN-D4": -21.7, "ωB97M(2)": -19.2, "CCSD(T)": -16.8}, "spread_across_methods_in_powers_of_ten": 4.9, "in_ωB97M-V": {"set_by": "the products' parting", "ΔH_kJ_per_mol": 304, "log10_of_the_prefactor_of_exp(−ΔH/RT)_per_s": 14.7}}, "300 °C": {"log10_of_the_rate_per_s": {"ωB97M-V": -13.0, "PBE0-D3(BJ)": -14.2, "r²SCAN-D4": -15.4, "ωB97M(2)": -13.3, "CCSD(T)": -11.4}, "spread_across_methods_in_powers_of_ten": 4.0, "in_ωB97M-V": {"set_by": "the products' parting", "ΔH_kJ_per_mol": 305, "log10_of_the_prefactor_of_exp(−ΔH/RT)_per_s": 14.8}}, "400 °C": {"log10_of_the_rate_per_s": {"ωB97M-V": -8.9, "PBE0-D3(BJ)": -9.9, "r²SCAN-D4": -10.9, "ωB97M(2)": -9.1, "CCSD(T)": -7.5}, "spread_across_methods_in_powers_of_ten": 3.4, "in_ωB97M-V": {"set_by": "the products' parting", "ΔH_kJ_per_mol": 305, "log10_of_the_prefactor_of_exp(−ΔH/RT)_per_s": 14.8}}}, "species": [{"species": "ReCl", "name": "rhenium monochloride", "formula": "ClRe", "spin": "quintet", "⟨S²⟩_in_ωB97M-V": 6.075, "spins_tried": ["singlet", "triplet", "quintet", "septet"], "electronic_energies_of_other_low_spins_over_this_one_kJ_per_mol": {"septet": {"ωB97M-V": 12.0, "PBE0-D3(BJ)": -19.3, "r²SCAN-D4": -30.8, "ωB97M(2)": -7.2}}, "starts_relaxed": {"by the learned potential": 44, "by DFT, until clearly higher": 4}, "in_PBE0-D3(BJ)": {"bonds_to_the_centre": [{"ligand": "Cl", "count": 1, "distances_Å": {"Re–Cl": 2.178}, "bond_order": 1.15, "relaxed_force_constant_N_per_m": 315, "ligand's_intrinsic_charge_e": -0.28}], "centre's_charge_e": {"intrinsic": 0.28, "Bader": 0.47}, "centre's_intrinsic_spin_population": 3.88, "dipole_moment_D": 2.43, "highest_filled_level_eV": -5.49, "orbital_gap_eV": 2.19, "zero_point_energy_kJ_per_mol": 2.5, "entropy_at_298_K_J_per_mol_K": 264, "strongest_harmonic_infrared_bands_[cm⁻¹,km/mol]": [[424, 21]], "atoms_Å": "Re 0.000 0.000 0.000; Cl -1.313 -1.725 -0.215"}}, {"species": "Re", "name": "rhenium atom", "formula": "Re", "spin": "sextet", "⟨S²⟩_in_ωB97M-V": 8.764, "spins_tried": ["doublet", "quartet", "sextet"], "in_PBE0-D3(BJ)": {"centre's_intrinsic_spin_population": 5.0, "dipole_moment_D": 0.0, "highest_filled_level_eV": -5.36, "orbital_gap_eV": 3.55, "zero_point_energy_kJ_per_mol": 0.0, "entropy_at_298_K_J_per_mol_K": 189, "atoms_Å": "Re 0.000 0.000 0.000"}}, {"species": "Cl", "name": "chlorine atom", "formula": "Cl", "smiles": "[Cl]", "spin": "doublet", "⟨S²⟩_in_ωB97M-V": 0.752}], "notes_on_the_results": {"doubts": ["The methods disagree on the spin of ReCl: the septet is lower in PBE0-D3(BJ) and r²SCAN-D4 and ωB97M(2). Every value is for the quintet."]}, "run_times": ["search over shapes, conformers and spins, with the learned potential OrbMol-v2 (2 atoms): 16 s on 4 vCPUs (AMD EPYC).", "PBE0-D3(BJ) relaxations and vibrations, in the DFT code, 3 runs (1 to 2 atoms): 5 to 529 s each on 4 vCPUs (AMD EPYC, Intel Xeon).", "single points in four functionals, with PBE0's charges and bond orders, in the DFT code, 4 runs (1 to 2 atoms): 7 to 118 s each on 4 vCPUs (AMD EPYC, Intel Xeon).", "PBE0 single points without and with spin–orbit coupling, in the DFT code, 3 runs (1 to 2 atoms): 3 to 61 s each on 4 vCPUs (AMD EPYC).", "CCSD(T) in a triple-zeta basis, and MP2 in a quadruple-zeta one, in the DFT code (2 atoms): 43 s on 8 vCPUs (AMD EPYC).", "CCSD(T) in a triple-zeta basis, and MP2 in a quadruple-zeta one, in the DFT code, 2 runs (1 atoms): 4 to 14 s each on 4 vCPUs (AMD EPYC).", "PBE0-D3(BJ) single points of the two unrelaxed fragments, in the DFT code (1 atoms): 9 s on 4 vCPUs (AMD EPYC)."]}